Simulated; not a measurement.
{"formula": "Ti5Fe4Cu", "space_group": "P4/mmm", "property": "Bader charges", "method": {"name": "r²SCAN, with Bader's analysis of the density", "program": "our DFT code", "known_error": "In our tests on over 100 crystals, our DFT code's and VASP's mean charges of an element differed by 0.01 e in the median, and by about 0.3 e at most, in perchlorates, where our DFT code's match a calculation with all the electrons."}, "notes": ["A Bader charge is not an oxidation state: in a salt it's usually smaller, and in an alloy it also counts how the atoms share the space.", "Our own script averages the atoms' charges, and gives any maximum of the density on a bond between two like atoms of a non-metal or metalloid to those atoms.", "Electrons between the atoms, as in an electride, count as an atom's unless the density has a maximum there.", "The remaining notes are on the crystal's structure and ground state.", "r²SCAN puts the magnetic metals Cr, Fe and Co too low in energy beside many of their compounds, so one that has been made can seem unstable, most of all where that element is among its competing phases.", "r²SCAN can give a metal moments that are too large, or that the real one lacks, and can choose the wrong order."], "caution": "The crystal's structure or ground state is in some doubt; see the notes after the results.", "values": {"mean_charges_e": {"Ti": 1.26, "Fe": -1.29, "Cu": -1.12}, "mean_basin_volumes_Å3": {"Ti": 10.0, "Fe": 16.5, "Cu": 17.0}}, "structure": {"cell": {"a": 2.975, "c": 15.047}, "sites": [["Ti", "1a", 0, 0, 0], ["Ti", "2g", 0, 0, 0.1959], ["Ti", "2g", 0, 0, 0.3916], ["Fe", "2h", 0.5, 0.5, 0.0984], ["Fe", "2h", 0.5, 0.5, 0.2974], ["Cu", "1d", 0.5, 0.5, 0.5]], "relaxed_in": "r²SCAN", "starting_structure": "a calculated one from the Alexandria database"}, "ground_state": {"method": "r²SCAN", "program": "our DFT code", "energy_above_hull_meV_per_atom": 24, "magnetic_order": "ferrimagnetic", "kind_of_order_is_decided_in_this_method": false}, "notes_on_the_results": {"notes": ["The remaining notes are on the crystal's structure and ground state.", "The magnetic order is undecided, since the lowest states are too close to rank with confidence."]}, "run_times": {"this_property": ["Our DFT code, r²SCAN single point with Bader charges (10 atoms, 676 k-points, spin-polarised): 2.8 min on 4 vCPUs (AMD EPYC)."]}}